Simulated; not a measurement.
{"fragment": "SiN(C(CH3)(NCH3))(CH3)", "formula": "SiC4H9N2", "face": "MnP-type RhSi(011)", "about": "Part of a network of reactions for the thermal atomic layer deposition of RhSi on itself. The slab was cut from the crystal at rev-vdW-DF2's lattice (a = 5.570, b = 3.107, c = 6.393 Å), and is 7.0 Å thick, with its lowest 50% of atoms held and Si outermost. In rev-vdW-DF2 it had the lowest surface energy of 38 endings of 9 low-index faces that aren't polar, each in its smallest cell, at chemical potentials midway between those of the film's equilibria with its two neighbouring solids. In rev-vdW-DF2's tests of this slab with Cl, CO and an adatom, a finer k-mesh than the energies' moved an energy of adsorption by up to 0.02 eV (1.2%), and more held layers by 0.05 eV (3.8%), where the percentages are of those energies' mean size. The film is taken to be this form of the crystal, though it may grow in another, or be amorphous.", "method": "Plane-wave PAW DFT. rev-vdW-DF2 made the structures and vibrations, from starts that learned potentials proposed, and r²SCAN+rVV10, optB88-vdW and RPBE are single points on those structures. optB88-vdW is close kin to rev-vdW-DF2, so their agreement shows little, and RPBE has no dispersion, so it binds large fragments too weakly. A star marks what is adsorbed. Each fragment is alone in its cell on a clean face, where a film that grows is crowded and rough. Energies are electronic, with no zero-point energy unless they say so. The slab is Rh48Si48, with its lowest 48 atoms held, in a cell of 1.58 nm² by 25 Å, with a dipole correction. Its k-mesh is 2×2 shifted for structures and 2×2 shifted for energies, which are extrapolated from a Gaussian smearing of 0.2 eV. Each energy had a search for lower electronic states. rev-vdW-DF2's also tested for a magnet, and the other methods have spin only where it found one. Free molecules and solids were relaxed in rev-vdW-DF2 too, in cells and meshes of their own, and each method has one cutoff for them and the slab. Atoms count as bonded within 1.22 times the sum of their covalent radii plus 0.1 Å, and hollows of different stacking aren't told apart. Wavenumbers are with the slab held still, so by the reduced mass the stretch of a bond to one of its atoms is too low, by up to about half where that atom is much the lighter.", "search": "The learned potential PET-MAD relaxed 112 starts, which were made by docking it at random sites. It then tried 96 changes to the lowest. Another learned potential relaxed 144 more starts. DFT relaxed 4 of the proposed structures.", "known_errors": ["Against 9 binding energies of H, O and small molecules on Ru, Rh and Ir, derived from measurements, the mean absolute error was 0.33 eV (29% of the mean size) in rev-vdW-DF2, 0.49 (43%) in r²SCAN+rVV10, 0.33 (29%) in optB88-vdW and 0.29 (25%) in RPBE. In rev-vdW-DF2, all of them were too strong. RPBE's error is mostly that of NH₃ and two alkanes, which it binds too weakly or not at all. In rev-vdW-DF2, 7 differences between them of over 0.2 eV (0.61 on average) were 25% off, and 100% had the right sign. So rev-vdW-DF2 missed our pass mark (0.2 eV and 25%, with differences under 50% off and 85% right in sign). Trends between faces are barely tested. No measured case had a halogen, a precursor or a large ligand, or was on Mo or a compound.", "A random 75 early fragments were searched again, about three times as hard and from another seed. In rev-vdW-DF2 that found a state over 0.1 eV lower (3% of a mean formation energy) in 6 of them, by at most 0.8 eV. The larger ones among them had had about 50 to 65 starts on PET-MAD, where later ones have 112."], "first_starts_that_became_something_else_on_PET-MAD": {"Me-amd* + Si*": 10, "[CH3][N]1[Si]2[N]([CH3])[C]12[CH3]*": 6, "[CH3][N]1[C]2([CH3])[N]3[CH3][Si]132*": 1, "cyclo[C(CH3)N(CH3)SiN(CH3)]*": 1}, "formation_energy_eV": {"reaction": "4 CH4(g) + 2 NH3(g) + SiH4(g) → SiN(C(CH3)(NCH3))(CH3)* + 8.5 H2(g)", "rev-vdW-DF2": 1.91, "r²SCAN+rVV10": 2.4, "optB88-vdW": 1.88, "RPBE": 3.85, "range": "1.97 eV, 78% of their mean size (0.52 eV without RPBE)", "signs": "agree"}, "in_rev-vdW-DF2": {"bonded": "N to 1 Si; Si to 4 Rh and 2 Si", "bonds_to_the_slab_Å": {"N5–Si(s)": [1.86], "Si16–Si(s)": [2.41, 2.49], "Si16–Rh(s)": [2.43, 2.46, 2.56, 2.69]}, "own_bonds_Å": {"C1–N5": 1.47, "N5–C6": 1.33, "C6–C7": 1.5, "C6–N11": 1.35, "N11–C12": 1.47, "N11–Si16": 1.82}, "bader_charge_e": 0.15, "bader_charges_e": {"C1": 0.31, "N5": -1.38, "C6": 1.03, "C7": 0.02, "N11": -1.41, "C12": 0.33, "Si16": 0.98}, "work_function_eV": {"clean": 4.84, "with_it": 3.48}, "d_band_centre_of_the_bonded_atoms_when_clean_eV": -2.06, "largest_move_of_a_slab_atom_Å": 0.44, "poses_and_their_eV_above_it_on_the_structures_mesh": [["N to 1 Si; Si to 4 Rh and 2 Si", 0.0], ["N to 1 Si; Si to 3 Rh and 2 Si", 0.12], ["N to 1 Si; Si to 2 Rh and 1 Si", 0.29]], "structure_Å": "C1 0.00 0.00 2.78; H2 0.73 0.69 3.24; H3 0.50 -0.52 1.95; H4 -0.31 -0.76 3.51; N5 -1.15 0.73 2.24; C6 -2.04 1.29 3.07; C7 -1.83 1.18 4.55; H8 -0.77 1.33 4.81; H9 -2.12 0.18 4.91; H10 -2.43 1.92 5.10; N11 -3.11 1.93 2.58; C12 -4.14 2.48 3.46; H13 -4.98 2.82 2.83; H14 -4.53 1.72 4.16; H15 -3.77 3.36 4.02; Si16 -3.34 2.13 0.79; Si(s) -1.27 0.82 0.38; Si(s) -3.25 2.08 -1.62; Rh(s) -5.43 1.79 -0.47; Rh(s) -1.25 3.11 -0.60; Rh(s) -3.83 4.22 -0.35; Rh(s) -3.41 -0.11 -0.43"}, "run_times": ["a search for a fragment's poses with the learned potential PET-MAD (112 atoms): 1,204 s on 16 vCPUs (Intel Xeon).", "relaxations with a learned potential, and not DFT (112 atoms): 26 s on one shared H100.", "rev-vdW-DF2 relaxation of a slab, 5 runs (96 to 112 atoms): 34 to 581 s each on 16 vCPUs (AMD EPYC, Intel Xeon).", "rev-vdW-DF2 single point on a slab, with a search for lower electronic states, 3 runs (96 to 112 atoms): 30 to 248 s each on 16 vCPUs (AMD EPYC).", "r²SCAN+rVV10 single point on a slab, with a search for lower electronic states, 2 runs (96 to 112 atoms): 138 to 151 s each on 16 vCPUs (AMD EPYC).", "optB88-vdW single point on a slab, with a search for lower electronic states, 2 runs (96 to 112 atoms): 26 to 68 s each on 16 vCPUs (AMD EPYC).", "RPBE single point on a slab, with a search for lower electronic states, 2 runs (96 to 112 atoms): 19 to 26 s each on 16 vCPUs (AMD EPYC).", "rev-vdW-DF2 force constants of an adsorbate by finite differences in the DFT code, 3 runs (112 atoms): 629 to 1,120 s each on 16 vCPUs (AMD EPYC, Intel Xeon)."]}